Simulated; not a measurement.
{"formula": "SnTa2O6", "space_group": "C2/c", "property": "point defect", "of": {"defect": "In on Sn's site"}, "method": {"name": "DD-RSH-CAM supercell at one k-point, with the atoms held where r²SCAN left them after a search in PBEsol, and corrected for its size", "program": "VASP 6.6.1, with our DFT code for the band gap and the permittivities, and pydefect 0.10.1 for the correction", "known_error": "Seventeen donors' levels were 0.19 eV from measured ones on average, but the six deeper than 0.1 eV were 0.4 off and the worst 1.7."}, "notes": ["Charges from +1 to −1 were calculated, in a supercell of 72 atoms whose images lie 10.4 Å apart. There, at one mean-value k-point, away from Γ, VASP relaxed seven defect structures with PBEsol, and then, with r²SCAN, the best at each charge that the defect held. A relaxation stops, often at its first step in the second functional, once it is predicted to gain under 4 meV more in the first or 8 meV in the second, and that gain is counted. One that runs out of steps may have up to 50 meV left. The size correction (after Kumagai and Oba) uses a static permittivity of 21 to 123 by axis.", "Only the nearest neighbours are listed, so longer bonds may be left out.", "The remaining notes are on the crystal's structure and ground state.", "The gap in r²SCAN is typically 20 to 30% too narrow, by our tests."], "structure": {"cell": {"a": 17.264, "b": 4.87, "c": 5.556, "beta": 91.38}, "sites": [["Sn", "4e", 0, 0.2289, 0.25], ["Ta", "8f", 0.1699, 0.2434, 0.6635], ["O", "8f", 0.073, 0.08, 0.5945], ["O", "8f", 0.1442, 0.4594, 0.928], ["O", "8f", 0.2188, 0.062, 0.3515]], "relaxed_in": "r²SCAN", "starting_structure": "a calculated one from the Materials Project"}, "values": {"host_band_gap_eV": 3.5, "stable_charges": [1, 0, -1], "transition_levels": [{"charges": "+1/0", "above_valence_band_eV": 1.21, "below_conduction_band_eV": 2.28}, {"charges": "0/-1", "above_valence_band_eV": 1.63, "below_conduction_band_eV": 1.86}]}, "ground_state": {"method": "r²SCAN", "program": "our DFT code", "energy_above_hull_meV_per_atom": 0, "magnetic_order": "none"}, "notes_on_the_results": {"notes": ["VASP then ran DD-RSH-CAM on three of the defect's structures and on the perfect cell, with the atoms held. Those are the states that were stable in r²SCAN or might become so, and the hybrid hasn't tested any other charge. The valence-band top is the perfect cell's highest level, moved by r²SCAN's step from its k-point to the true top, and the gap of 3.5 eV is DD-RSH-CAM's by our DFT code. These values leave out spin–orbit coupling, which narrows the ground state's gap by 0.05 eV. DD-RSH-CAM's share of exact exchange falls from 100% at short range to 18% at long range, which is the inverse of the crystal's electronic permittivity, and is half way between at 0.4 Å. Where a band edge is made of d levels whose shell isn't full, DD-RSH-CAM's gap can be far too wide: by 1 to 3 eV in the monoxides from MnO to NiO (Liu et al., 2020, J. Phys.: Condens. Matter 32, 015502). In our tests it is 0.7 eV too wide in TiO₂, whose shell is empty, and in LiCoO₂, whose cobalt has no moment, it is 6.5 eV where HSE06 gives 4.2.", "As the Fermi level rises through the gap, the defect's charge goes from +1 to 0, then −1. (+1/0) lies 1.21 eV above the valence-band top and 2.28 eV below the conduction-band bottom. (0/−1) lies 1.63 eV above the valence-band top and 1.86 eV below the conduction-band bottom.", "Counting from the valence-band top, the study from r²SCAN's energies, in HSE06's gap of 3.0 eV, has (+1/0) at 0.92 eV; (0/−1) at 1.39 eV. That puts (+1/0) 2.11 eV and (0/−1) 1.64 eV below HSE06's conduction-band bottom.", "At a charge of −1, it has 4 O at 2.38 to 2.54 Å, where Sn had 4 O at 2.16 to 2.38 Å, and lies 0.3 Å off the site. At a charge of 0, with one unpaired electron and 60% of the atoms' spin on one In, it has 4 O at 2.18 to 2.34 Å, where Sn had 4 O at 2.16 to 2.38 Å. At a charge of +1, it has 4 O at 2.05 to 2.16 Å, where Sn had 4 O at 2.16 to 2.38 Å, and lies 0.3 Å off the site.", "The remaining notes are on the crystal's structure and ground state.", "The crystal's relaxation began in space group Cc with 18 atoms in the primitive cell, and ended within 0.03 Å of the higher symmetry of space group C2/c."]}, "run_times": {"this_property": ["Our DFT code, r²SCAN DFPT permittivity and Born charges with their ground state (18 atoms, 72 k-points, further k-points of its own for the field's response): 17 s on 16 vCPUs (AMD EPYC).", "Our DFT code, RPA@r²SCAN dielectric matrix at one q-point with its ground state (18 atoms, 6 k-points, 974 empty bands, 150 eV screening cutoff): 24 s on 16 vCPUs (AMD EPYC).", "Our DFT code, DD-RSH-CAM single point (18 atoms, 36 k-points): 48 s on 16 vCPUs (AMD EPYC).", "Our DFT code, DD-RSH-CAM's screened stand-in single point with band energies (18 atoms, 36 k-points, bands at 3 k-points): 75 s on 16 vCPUs (AMD EPYC).", "Our DFT code, r²SCAN single point (18 atoms, 36 k-points): 8 s on 4 vCPUs (AMD EPYC).", "Our DFT code, HSE06 single point with band energies (18 atoms, 36 k-points, bands at 3 k-points): 67 s on 16 vCPUs (AMD EPYC).", "Our DFT code, r²SCAN single point with band energies (18 atoms, 100 k-points, bands at 4 k-points): 13 s on 4 vCPUs (AMD EPYC).", "Our DFT code, r²SCAN DFPT Γ-point phonons, permittivity and Born charges with their ground state (18 atoms, 72 k-points, further k-points of its own for the field's response): 49 s on 16 vCPUs (AMD EPYC).", "pydefect, finite-size charge corrections, 8 runs: 2 to 4 s each on 4 vCPUs (AMD EPYC), summing to 24 s.", "Its runs, timed or not, include those on the perfect crystal, and the semilocal search for the defect's structures."]}}